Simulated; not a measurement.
{"material": "amorphous In₂O₃", "defect": "Cl in place of O", "method": "These results are calculated by density functional theory, in the hybrid HSE06 unless a key names another functional. The film is modelled by 6 periodic cells, with no surface, which were chosen from 8 for a low energy and a wide gap. First the learned potential PET-MAD-S 1.6 quenched them from the melt at about 60 K/ps, with springs to keep hot anions from pairing. r²SCAN then aged each by keeping whichever of over 100 local disturbances lowered it, and r²SCAN+rVV10 relaxed it to zero stress. Plain r²SCAN then relaxed its atoms once more. Each site is a random O atom of a cell. The film only relaxes about the defect, and isn't melted or annealed with it, so an impurity that was there during growth may be bonded otherwise. Our plane-wave PAW DFT code relaxed each charge at fixed volume and spin, first in r²SCAN (500 eV) from distorted starts and from the neighbouring charges' structures, and then in HSE06 (450 eV) from the best of those, at the k-point (¼, ¼, ¼), with Γ too for the band edges. Spin–orbit coupling and zero-point motion are left out. Charged cells have Kumagai and Oba's correction, and vertical levels that of Gake et al., both in our own code, with the film's dielectric constants from perturbation theory in r²SCAN, at Γ in one to three of its cells.", "known_error": "In our tests, mostly on vacancies, H and main-group guests in oxides and nitrides, a site's thermodynamic level in HSE06 moved by 0.05 eV in VASP at the same structures (root mean square), by 0.2 in a cell four times as large, and by 0.2 with 60% more starts, which moved a mean of six sites by 0.1. Most hardly moved, and a few by 1 eV or more. Those starts moved HSE06's vertical levels by 0.4 eV, and formation energies in both HSE06 and r²SCAN by 0.2, apart from two sites in Si₃N₄. Where we compared them, HSE06's gaps of such cells lay from about 1.5 eV under measured ones (SiO₂ and AlN) to about 1 over (Nb₂O₅), so whether a level near an edge is in a real film's gap isn't settled.", "check_against_measurements": "In HSE06, eleven vertical levels in amorphous oxides were 0.9 eV from measured absorption, photoemission and detrapping energies (root mean square), which misses our bar of 0.6, though an absorption also has the attraction that these leave out. The error in a change was 1.2 eV, against 2.1 for predicting none. HSE06's thermodynamic levels in two silicate glasses failed against redox potentials in melts: under 80% of pairs were in order, and changes were worse than predicting none. A melt compensates each charge and these cells don't, and the errors follow the defect's charge, by about 1 eV for each unit.", "definitions": "A level is the Fermi level at which two relaxed charges are equal in energy, whatever barrier lies between them. A vertical level keeps the atoms of its first charge, and has no attraction between electron and hole. Each method's edges are its own highest filled and lowest empty levels of the same cell with nothing added. They can be tail states, and they and the film's own traps can lie on the miscoordinated atoms that a fast quench leaves. U is the level at which a charge gains an electron less that at which it loses one. It is given only at sites where every carrier is on or beside the defect, so its mean needn't be the difference of the mean levels. A carrier counts as spread if under about half of it lies in a sphere of 15 atoms' volume. So small a cell can't hold a shallow, hydrogen-like state. A state with no unpaired electron is spin-restricted. Each method has its own state of each charge, which is the lowest that it found, except that one with a spread carrier has to be 0.7 eV lower to count, and one with a carrier trapped elsewhere 0.5 eV. Charges that weren't tried can be lower, as the film itself can trap further carriers. A bond is any contact within 0.45 Å of the covalent radii's sum that no third atom bridges at over 80°. Formation energies have the Fermi level at the method's own valence edge, and exchange atoms with Cl₂ molecules and O₂ molecules. They leave out what the glass itself gained, where undoing the defect shows a gain. An atom's spin or share is that in its Voronoi cell.", "charges_tried": ["+1", "0", "−1"], "site": "4 of 6", "place_angstrom": [8.21, 5.45, 1.16], "bonds_of_the_O_that_was_there_in_r2scan": "In at 2.06, In at 2.09, In at 2.11, In at 2.48 Å", "the_host_cells_atoms_by_number_of_bonds_in_r2scan": {"In": {"5": 16, "6": 25, "7": 1}, "O": {"3": 15, "4": 48}}, "structure_before_relaxing_made_from_the_r2scan_host": {"lattice_angstrom": [[11.065, -0.025, -0.082], [-0.024, 11.405, -0.085], [-0.082, -0.088, 11.053]], "positions_angstrom": {"In1": [8.84, 1.53, 5.08], "In2": [5.05, 3.74, 8.71], "In3": [10.46, 8.5, 9.75], "In4": [7.04, 4.01, 0.15], "In5": [0.55, 2.25, 2.66], "In6": [8.77, 4.31, 2.78], "In7": [9.03, 1.55, -0.04], "In8": [5.13, 9.48, 7.34], "In9": [0.95, 8.67, 1.76], "In10": [2.78, 7.56, 5.02], "In11": [10.3, 5.1, -0.12], "In12": [3.5, 0.3, 2.47], "In13": [4.04, 6.33, 2.35], "In14": [6.45, 11.08, 4.79], "In15": [0.79, 10.84, 4.86], "In16": [10.57, 0.5, 8.07], "In17": [8.68, 9.42, 6.64], "In18": [0.68, 5.56, 2.95], "In19": [6.05, 3.69, 5.42], "In20": [9.14, 5.66, 5.47], "In21": [1.12, 0.3, 11.08], "In22": [3.44, 1.23, 5.98], "In23": [7.94, 6.73, 8.48], "In24": [7.13, 9.77, 10.16], "In25": [9.36, 10.49, 2.14], "In26": [3.61, 3.4, 1.03], "In27": [8.83, 3.24, 8.22], "In28": [1.51, 9.59, 7.67], "In29": [0.26, 3.2, 5.63], "In30": [6.09, 9.17, 1.9], "In31": [4.16, 6.69, 7.74], "In32": [2.34, 1.89, 8.66], "In33": [6.37, 7.32, 4.93], "In34": [6.74, 1.19, 2.37], "In35": [3.03, 4.42, 5.59], "In36": [4.85, 0.81, 10.42], "In37": [8.91, 7.4, 1.44], "In38": [6.61, 1.07, 7.85], "In39": [2.28, 6.29, -0.33], "In40": [5.52, 6.6, 10.56], "In41": [0.46, 5.95, 7.73], "In42": [3.27, 9.35, 10.58], "O43": [2.46, 5.11, 1.43], "O44": [6.79, 9.26, 5.71], "O45": [5.92, 10.83, 8.83], "O46": [1.77, 0.32, 7.19], "O47": [2.2, 1.81, 1.49], "O48": [1.46, 8.16, 10.7], "O49": [3.85, 5.66, 9.51], "O50": [8.24, 0.14, 3.56], "O51": [5.25, 4.88, 1.05], "O52": [11.07, 9.81, 3.15], "O53": [3.38, 8.84, 8.47], "O54": [11.06, 6.64, 1.18], "O55": [1.44, 3.82, 3.94], "O56": [10.47, 10.43, 6.42], "O57": [7.01, 3.02, 7.22], "O58": [8.24, 7.32, 6.39], "O59": [6.63, 5.13, 9.47], "O60": [3.58, 2.87, 10.08], "O61": [9.71, 6.15, 3.46], "O62": [7.8, 11.31, 0.62], "O63": [2.48, 11.9, 4.15], "O64": [3.86, 5.81, 4.33], "O65": [0.76, 5.15, 9.63], "O66": [1.99, 7.34, 3.07], "O67": [10.56, 0.79, 1.21], "O68": [7.02, 8.07, 0.27], "O69": [0.31, 10.41, 9.38], "O70": [11.19, 5.28, 5.73], "O71": [10.65, 3.9, 1.74], "O72": [10.04, 2.18, 6.87], "O73": [2.97, 0.06, 9.98], "O74": [0.15, 7.96, 7.95], "O75": [4.93, 11.21, 6.18], "O76": [8.68, 1.02, 8.98], "O77": [7.92, 2.69, 1.58], "O78": [5.33, 7.76, 3.17], "O79": [5.12, 10.16, 11.28], "O80": [4.01, 7.57, 0.57], "O81": [4.88, 1.68, 1.44], "O82": [0.49, 1.75, 9.63], "O83": [9.27, 5.19, 7.66], "O84": [5.41, 10.93, 2.96], "O85": [4.22, 2.85, 4.88], "O86": [8.98, 3.46, 10.27], "O87": [7.91, 0.17, 6.43], "O88": [4.85, 4.81, 6.9], "O89": [4.44, 1.85, 7.85], "O90": [9.27, 6.75, 10.09], "O91": [8.03, 8.84, 2.69], "O92": [10.06, 9.13, 0.68], "O93": [2.37, 6.24, 6.73], "O94": [9.25, 3.55, 4.64], "O95": [10.9, 1.33, 4.36], "O96": [4.63, 7.86, 6.05], "O97": [5.95, 7.7, 8.6], "O98": [6.3, 2.27, 9.95], "O99": [6.77, 1.96, 4.41], "O100": [7.1, 5.35, 4.65], "O101": [8.53, 9.07, 8.74], "O102": [2.01, 3.03, 6.82], "O103": [2.29, 10.34, 1.26], "O104": [1.96, 9.29, 5.66], "Cl105": [8.21, 5.45, 1.16]}}, "gap_in_hse06_ev": 2.11, "gap_in_r2scan_ev": 1.12, "levels": [{"charges": "+1/0", "above_valence_edge_in_hse06_ev": null, "below_conduction_edge_in_hse06_ev": null, "notes_on_hse06": ["Here there is no value, as a carrier is spread over the cell at charge 0."]}, {"charges": "0/−1", "above_valence_edge_in_hse06_ev": null, "below_conduction_edge_in_hse06_ev": null, "notes_on_hse06": ["Here there is no value, as a carrier is spread over the cell at charge 0 and −1."]}], "states_in_hse06": [{"charge": "+1", "unpaired_electrons": 0, "lowest_of_the_charges_tried_at_fermi_levels": "throughout the gap", "formation_energy_in_hse06_ev": -0.39, "formation_energy_in_r2scan_ev": 0.48, "correction_included_in_hse06_ev": 0.2, "bonds_of_the_added_Cl": "In at 2.46, In at 2.55, In at 2.61 Å", "unpaired_electrons_tried_in_either_method": [0], "starts": {"HSE06": 1, "r²SCAN": 7}, "largest_force_ev_per_angstrom": 0.008, "relaxed_positions_of_atoms_that_moved_over_0.15_angstrom": {"In1": [8.82, 1.47, 5.23], "In3": [10.62, 8.49, 9.67], "In4": [6.75, 3.87, 0.2], "In6": [8.95, 4.16, 2.84], "In7": [9.11, 1.68, 0.11], "In12": [3.56, 0.16, 2.37], "In23": [8.06, 6.9, 8.36], "In24": [7.68, 10.19, 10.03], "In26": [3.46, 3.32, 1.03], "In27": [8.69, 3.38, 8.24], "In28": [1.65, 9.64, 7.63], "In31": [4.17, 6.65, 7.55], "In36": [4.89, 0.7, 10.54], "In37": [8.91, 7.68, 1.06], "In38": [6.33, 1.06, 7.79], "In39": [2.43, 6.24, -0.4], "In40": [5.61, 6.85, 10.31], "O49": [3.91, 5.78, 9.38], "O51": [5.05, 4.63, 1.21], "O54": [10.84, 6.69, 1.2], "O58": [8.46, 7.41, 6.29], "O59": [6.55, 5.1, 9.63], "O60": [3.43, 3.04, 10.04], "O61": [9.82, 5.9, 3.53], "O62": [7.76, 11.47, 0.78], "O68": [7.04, 8.45, -0.02], "O69": [0.48, 10.38, 9.33], "O70": [11.13, 5.15, 5.86], "O72": [9.93, 2.18, 7.06], "O74": [0.33, 7.97, 7.94], "O76": [8.78, 0.55, 9.38], "O79": [4.76, 10.28, 11.6], "O80": [4.12, 7.52, 0.49], "O87": [7.84, 0.16, 6.57], "O91": [8.07, 8.91, 2.51], "O92": [10.09, 9.37, 0.49], "O97": [6.04, 7.59, 8.34], "O100": [7.06, 5.42, 4.88], "O101": [8.69, 9.03, 8.62], "O103": [2.14, 10.33, 1.23], "Cl105": [7.4, 5.87, 1.75]}}, {"charge": "0", "unpaired_electrons": 1, "carriers": "some spread over the cell", "bonds_of_the_added_Cl": "In at 2.46, In at 2.56, In at 2.62 Å", "atoms_with_most_spin": [{"atom": "In11", "spin": 0.02, "from_the_added_atom_angstrom": 3.7, "bonds": "O at 2.06, O at 2.13, O at 2.17, O at 2.17, O at 2.23 Å"}], "unpaired_electrons_tried_in_either_method": [1], "starts": {"HSE06": 3, "r²SCAN": 12}, "largest_force_ev_per_angstrom": 0.011, "relaxed_positions_of_atoms_that_moved_over_0.15_angstrom": {"In1": [8.82, 1.47, 5.23], "In3": [10.61, 8.49, 9.67], "In4": [6.76, 3.88, 0.18], "In6": [8.95, 4.16, 2.84], "In7": [9.11, 1.67, 0.11], "In12": [3.56, 0.16, 2.37], "In23": [8.05, 6.88, 8.36], "In24": [7.68, 10.19, 10.03], "In26": [3.47, 3.32, 1.03], "In27": [8.7, 3.38, 8.24], "In31": [4.17, 6.66, 7.55], "In36": [4.89, 0.7, 10.54], "In37": [8.91, 7.68, 1.07], "In38": [6.33, 1.06, 7.8], "In39": [2.43, 6.24, -0.4], "In40": [5.61, 6.85, 10.32], "O49": [3.92, 5.77, 9.38], "O51": [5.05, 4.64, 1.19], "O54": [10.85, 6.69, 1.2], "O58": [8.45, 7.41, 6.29], "O59": [6.57, 5.11, 9.62], "O60": [3.43, 3.05, 10.04], "O61": [9.81, 5.91, 3.53], "O62": [7.76, 11.47, 0.78], "O68": [7.04, 8.45, -0.01], "O69": [0.47, 10.38, 9.33], "O70": [11.14, 5.16, 5.85], "O72": [9.94, 2.18, 7.06], "O74": [0.32, 7.97, 7.93], "O76": [8.78, 0.54, 9.38], "O79": [4.76, 10.28, 11.6], "O87": [7.84, 0.17, 6.58], "O91": [8.07, 8.9, 2.52], "O92": [10.09, 9.36, 0.49], "O97": [6.03, 7.6, 8.35], "O100": [7.06, 5.41, 4.87], "O101": [8.69, 9.02, 8.62], "O103": [2.13, 10.33, 1.22], "Cl105": [7.39, 5.88, 1.77]}}, {"charge": "−1", "unpaired_electrons": 0, "carriers": "some spread over the cell", "bonds_of_the_added_Cl": "In at 2.46, In at 2.56, In at 2.63 Å", "unpaired_electrons_tried_in_either_method": [0, 2], "starts": {"HSE06": 2, "r²SCAN": 28}, "largest_force_ev_per_angstrom": 0.017, "relaxed_positions_of_atoms_that_moved_over_0.15_angstrom": {"In1": [8.82, 1.47, 5.23], "In3": [10.61, 8.48, 9.67], "In4": [6.78, 3.89, 0.17], "In6": [8.95, 4.16, 2.84], "In7": [9.1, 1.67, 0.11], "In12": [3.56, 0.15, 2.37], "In23": [8.04, 6.87, 8.37], "In24": [7.67, 10.18, 10.04], "In26": [3.47, 3.32, 1.02], "In27": [8.7, 3.38, 8.25], "In31": [4.17, 6.66, 7.56], "In36": [4.89, 0.7, 10.54], "In37": [8.91, 7.67, 1.07], "In38": [6.33, 1.07, 7.8], "In39": [2.42, 6.24, -0.4], "In40": [5.61, 6.85, 10.33], "O49": [3.92, 5.76, 9.38], "O51": [5.05, 4.65, 1.16], "O54": [10.85, 6.69, 1.21], "O58": [8.43, 7.4, 6.3], "O60": [3.42, 3.05, 10.03], "O61": [9.81, 5.91, 3.52], "O62": [7.75, 11.46, 0.79], "O68": [7.04, 8.45, 0.0], "O69": [0.47, 10.38, 9.33], "O70": [11.15, 5.17, 5.83], "O72": [9.94, 2.18, 7.06], "O74": [0.31, 7.97, 7.92], "O76": [8.77, 0.54, 9.38], "O79": [4.75, 10.28, 11.61], "O87": [7.85, 0.17, 6.59], "O91": [8.07, 8.9, 2.53], "O92": [10.09, 9.36, 0.5], "O94": [9.2, 3.47, 4.76], "O97": [6.03, 7.61, 8.35], "O100": [7.06, 5.41, 4.87], "O101": [8.69, 9.01, 8.62], "O103": [2.13, 10.32, 1.22], "Cl105": [7.38, 5.88, 1.78]}}]}